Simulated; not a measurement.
{"formula": "ZnVO(SeO3)2", "space_group": "P2_1/c", "property": "effective masses", "method": {"name": "r²SCAN+U without spin–orbit coupling or phonons, as the bare bands' conductivity masses, averaged over each edge's carriers at 300 K", "program": "The DFT code and BoltzTraP2 26.3.1"}, "notes": ["A carrier's mass is the harmonic mean over directions.", "The distance to the next band is the least at one k-point, among the states within 0.1 eV of the edge.", "A density-of-states mass is that of one band with both spins which would hold as many carriers.", "The moments are held in their order, which a real crystal may have lost at 300 K. Another order, even of nearly the same energy, can halve or double a heavy mass.", "Values are capped at 50 mₑ. A heavier mass is only rough, and the interpolation's noise can make it far too light.", "These masses can depend strongly on the U, and with the same U two codes differed by a quarter in one of our tests. Real carriers in such a crystal may hop as small polarons, which are left out.", "Coordinates of k are in the reciprocal axes of the conventional cell.", "The remaining notes are on the crystal's structure and ground state.", "r²SCAN+U can choose the wrong magnetic order, or give one to a crystal that really has none.", "A U can give moments to a compound with one d electron that really has none, as it does the metal SrVO₃, and VO₂, whose ions really pair."], "caution": "Some of these results are doubtful; see the notes after them.", "values": {"electron_mass_mₑ": 2.8, "electron_masses_by_direction_mₑ": {"along c": 1.1, "normal to the bc plane": 6.9, "along b": "over 50"}, "electron_density_of_states_mass_mₑ": 3.0, "effective_density_of_conduction_states_at_300_K_per_cm3": 1.3e+20, "conduction_bottom_at": "zone-boundary point k = (0.5, 0.5, 0)", "distance_to_the_next_conduction_band_of_its_spin_eV": 0.0, "distance_to_the_conduction_bottom_of_the_other_spin_eV": 0.22, "hole_mass_mₑ": 12, "hole_masses_by_direction_mₑ": {"normal to the bc plane": 4.1, "along c": "over 50", "along b": "over 50"}, "hole_density_of_states_mass_mₑ": 7.3, "effective_density_of_valence_states_at_300_K_per_cm3": 4.9e+20, "valence_top_at": "Γ", "distance_to_the_next_valence_band_of_its_spin_eV": 0.01, "distance_to_the_valence_top_of_the_other_spin_eV": 0.1}, "structure": {"cell": {"a": 7.444, "b": 12.549, "c": 7.749, "beta": 120.95}, "sites": [["Zn", "4e", 0.2148, 0.008, 0.0108], ["V", "4e", 0.4652, 0.7457, 0.223], ["Se", "4e", 0.0343, 0.2324, 0.1072], ["Se", "4e", 0.3402, 0.0103, 0.659], ["O", "4e", 0.0297, 0.0952, 0.0731], ["O", "4e", 0.1643, 0.7264, 0.1207], ["O", "4e", 0.185, 0.0362, 0.7499], ["O", "4e", 0.2346, 0.2353, 0.572], ["O", "4e", 0.4418, 0.5953, 0.7142], ["O", "4e", 0.4689, 0.7307, 0.0174], ["O", "4e", 0.4992, 0.5926, 0.3094]], "relaxed_in": "r²SCAN+U (U = 1 eV on V)", "starting_structure": "a measured one from the Crystallography Open Database"}, "ground_state": {"method": "r²SCAN+U", "program": "dft", "energy_above_hull_meV_per_atom": 0, "magnetic_order": "ferrimagnetic", "kind_of_order_is_decided_in_this_method": false}, "notes_on_the_results": {"notes": ["Electrons, whose edge lies at the zone-boundary point k = (0.5, 0.5, 0): 1.10 mₑ along c, 6.94 normal to the bc plane and 2200 along b, with a harmonic mean of 2.85. Their density-of-states mass, that of one band with both spins which would hold as many carriers as all their valleys do, is 3.03 mₑ. At the edge's own wavevector, the next band of its spin lies 0.09 eV higher. Among the states within 0.1 eV of the edge, that vertical distance falls to zero. The other spin's edge lies about 0.22 eV higher.", "Holes, whose edge lies at Γ: 4.10 mₑ normal to the bc plane, 130 along c and 240 along b, with a harmonic mean of 11.7. Their density-of-states mass, that of one band with both spins which would hold as many carriers as all their valleys do, is 7.26 mₑ. At the edge's own wavevector, the next band of its spin lies 0.11 eV lower. Among the states within 0.1 eV of the edge, that vertical distance falls to about 0.01 eV. The other spin's edge lies about 0.10 eV lower.", "The gap of these bands, 1.91 eV, is well under HSE06's, 3.46, but HSE06 can overstate the gaps of such compounds, so either may be the nearer.", "The remaining notes are on the crystal's structure and ground state.", "The magnetic order is undecided, since the lowest states are too close to rank with confidence.", "The gap depends on the order: in r²SCAN+U and on the same k-points, another state, with opposed spins and no net moment, has a gap that is 0.09 eV wider."], "on_the_method": {"known_error": "We have no test on magnets or on bands as narrow as its holes', whose masses depend strongly on the functional and the U, and whose real carriers often hop as small polarons."}}, "run_times": {"this_property": ["r²SCAN+U single point with band energies, 5 runs (44 atoms, 90 k-points, spin-polarised): from 3.7 min (bands at 50 k-points) to 11 min (bands at 320 k-points) on 16 vCPUs (AMD EPYC), summing to 42 min.", "BoltzTraP2, band interpolation and Boltzmann transport (44 atoms, 12 bands, 582 irreducible k-points): 9 s on 4 vCPUs (Intel Xeon).", "Together these used 11 vCPU-hours."]}}